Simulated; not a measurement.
{"formula": "YbCoGa5", "space_group": "P4/mmm", "property": "Raman spectrum", "method": {"name": "harmonic modes at Γ, from force constants by perturbation theory in r²SCAN", "program": "The DFT code, with our own scripts for the modes and their symmetries", "known_error": "In our tests on 8 metals, half of 23 measured Raman lines were met within 2.1%, but three were 13 to 15% off."}, "notes": ["The lines' areas aren't calculated.", "The k-points can move a metal's low modes far: in our tests a denser mesh raised one by half in one metal, and made a large imaginary one real in another.", "The values leave out spin–orbit coupling.", "The remaining notes are on the crystal's structure and ground state.", "r²SCAN binds trivalent Yb too weakly, by about 0.6 eV for each Yb atom beyond its usual error, and divalent YbCl₂ by 0.4, in our tests against measurement. It also puts Yb's filled 4f levels too high, which narrows the gap of a compound of divalent Yb or closes it."], "caution": "Some of these results are doubtful; see the notes after them.", "values": {"lines_allowed_by_symmetry": 4, "strongest_line_cm-1": null, "strongest_line_percent_of_area": null, "strongest_line_efficiency_1e-9_per_cm_per_sr": null, "total_efficiency_1e-9_per_cm_per_sr": null, "lines": [{"frequency_cm-1": 93, "symmetry": "Eg", "kinetic_energy_and_motion": "Ga 100%"}, {"frequency_cm-1": 184, "symmetry": "Eg", "kinetic_energy_and_motion": "Ga 100%"}, {"frequency_cm-1": 209, "symmetry": "B1g", "kinetic_energy_and_motion": "Ga 100%"}, {"frequency_cm-1": 225, "symmetry": "A1g", "kinetic_energy_and_motion": "Ga 100%"}], "optical_modes_by_where_symmetry_allows_them": {"Raman": "A1g + B1g + 2Eg", "infrared": "3A2u + 4Eu", "neither Raman nor infrared": "B2u"}}, "structure": {"cell": {"a": 4.159, "c": 6.692}, "sites": [["Yb", "1a", 0, 0, 0], ["Co", "1b", 0, 0, 0.5], ["Ga", "1c", 0.5, 0.5, 0], ["Ga", "4i", 0, 0.5, 0.308]], "relaxed_in": "r²SCAN", "starting_structure": "a measured one from the Crystallography Open Database"}, "ground_state": {"method": "r²SCAN", "program": "dft", "energy_above_hull_meV_per_atom": 0, "magnetic_order": "none"}, "notes_on_the_results": {"notes": ["In r²SCAN the crystal has no gap, so any laser would be in resonance.", "A separate calculation of its harmonic spectrum, by frozen waves, found no imaginary mode at its own wavevectors.", "The remaining notes are on the crystal's structure and ground state.", "Spin–orbit coupling takes the ground state's density of states at the Fermi level from 0.39 to 0.50 per eV per atom."]}, "run_times": {"this_property": ["r²SCAN DFPT Γ-point phonons with their ground state (7 atoms, 720 k-points): 8.5 min on 16 vCPUs (Intel Xeon)."]}}